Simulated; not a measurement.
{"formula": "Ti4GaSiC2", "space_group": "P-6m2", "property": "orbital make-up of the electronic states", "method": {"name": "r²SCAN, with Löwdin's projections of the states", "program": "our DFT code", "known_error": "In our tests on 61 crystals, our DFT code and VASP agreed within 0.05 eV on a centre and 1 point on a share nine times in ten, but another choice of orbitals often changes a share by 10 to 60% of itself, and typically moves a centre by 0.1 eV, or by 0.3 for an early metal's d and 0.7 for a metal's p."}, "notes": ["Our DFT code projects the states on free atoms' orbitals, made orthogonal by Löwdin's method, and our own script averages over energy, so counts and shares are approximate.", "A shell's centre is the mean energy of the middle 80% of its filled states, over all its element's atoms, and its marks are the means around their 10% and 90% points. Its count includes its share of the bonds, so a formally empty shell has one too.", "Energies are from the Fermi level, and states are counted down to −17 eV. A shell may have gaps between its marks, so its centre is a mean and needn't be a level. Weight in a distant band can pull a mark far out, and the centre too.", "Densities of states are of both spins, and are converged to about 5%, except beside narrow peaks and in dips. Those at the Fermi level are averaged over about 0.1 eV, so beside a steep edge they take in its tail.", "The rest of the states lies in shells that aren't named, such as most elements' outer s, or in no orbital, as between the atoms. Most metals' empty p shells aren't projected on, so their neighbours' counts and shares take in part of that weight."], "structure": {"cell": {"a": 3.06, "c": 13.047}, "sites": [["Ti", "2g", 0, 0, 0.3449], ["Ti", "2h", "1/3", "2/3", 0.1675], ["Ga", "1a", 0, 0, 0], ["Si", "1d", "1/3", "2/3", 0.5], ["C", "2i", "2/3", "1/3", 0.2544]], "relaxed_in": "r²SCAN", "starting_structure": "a calculated one from the Open Quantum Materials Database"}, "values": {"filled_shells": {"Ti 3d": {"electrons_per_atom": 2.8, "centre_eV": -2.5, "lower_mark_eV": null, "upper_mark_eV": -0.5}, "Ga 4s": {"electrons_per_atom": 1.2, "centre_eV": -5.94, "lower_mark_eV": -8.7, "upper_mark_eV": -2.6}, "Ga 4p": {"electrons_per_atom": 2.3, "centre_eV": -2.57, "lower_mark_eV": null, "upper_mark_eV": -0.9}, "Si 3p": {"electrons_per_atom": 2.9, "centre_eV": -3.22, "lower_mark_eV": null, "upper_mark_eV": -1.5}, "C 2p": {"electrons_per_atom": 3.3, "centre_eV": -3.53, "lower_mark_eV": -4.9, "upper_mark_eV": -2.4}}, "states_at_the_fermi_level_per_eV_per_atom": 0.33, "mean_states_per_eV_per_atom_in_ranges_from_the_fermi_level": {"−1.5 to 0 eV": 0.49, "−0.3 to 0 eV": 0.33, "0 to 0.3 eV": 0.38, "0 to 1.5 eV": 0.5}, "shares_at_the_fermi_level_percent": {"Ti 3d": 82, "Ga 4p": 6, "Si 3p": 5, "C 2p": 2, "Ga 4s": 1, "the rest": 5}, "states_at_the_fermi_level_per_eV_per_atom_of_its_element": {"Ti 3d": 0.55, "Ga 4s": 0.02, "Ga 4p": 0.15, "Si 3p": 0.12, "C 2p": 0.026}}, "ground_state": {"method": "r²SCAN", "program": "our DFT code", "energy_above_hull_meV_per_atom": 35, "magnetic_order": "none"}, "notes_on_the_results": {"notes": ["Part of Ti 3d lies far down, among the s bands, which pull its lower mark down to −6.7 eV, so that isn't given as a value.", "Part of Ga 4p lies far down, among the s bands, which pull its lower mark down to −7.1 eV, so that isn't given as a value.", "Part of Si 3p lies far down, among the s bands, which pull its lower mark down to −7.2 eV, so that isn't given as a value.", "Within 1.5 eV of the Fermi level the density of states, per eV and atom and averaged over about 0.1 eV, is highest (0.94) at −1.45 eV. It stays above half of that from −1.63 to −0.98 eV, which reaches beyond those 1.5 eV. Within 1.5 eV of the Fermi level it is lowest (0.32) at −0.40 eV."]}, "run_times": {"this_property": ["Our DFT code, r²SCAN single point with density of states (8 atoms, 507 k-points, 3,125-point k-mesh for the density of states): 41 s on 4 vCPUs (AMD EPYC)."]}}